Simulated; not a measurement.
{"material": "amorphous SiO₂/largely crystalline HfO₂ with an oxide layer of 75% Mg and 25% B", "family": "dipole layers between amorphous silica and largely crystalline hafnia", "design": {"dopant": "Mg", "codopant": "B", "share": 25}, "added_cations_1e14_per_cm2": {"B": 1.81, "Mg": 5.44}, "method": "Learned potentials made this structure. NEP89 quenched the two films, and PET-MAD relaxed them, and then, with every mass set to 25 u, melted the middle of the stack at 5000 K, held it at 3200 K for 4.5 ps, cooled it to 1400 K in 9 ps and then to 100 K, and relaxed it. r²SCAN at 500 eV (PAW, Γ point, dipole correction) then relaxed it for up to 12 steps, towards 0.12 eV/Å. Atoms tagged 0 stayed where the potentials put them, and those tagged 2 moved as one body. The undoped stacks' and crystalline oxides' values were calculated beforehand in the DFT code, with the same PAW files. A threshold shift is the vacuum step of a blank, which is the same stack with a layer of HfO₂, less this stack's.", "check_against_measurements": "This method missed its check: for six elements, differences between mean shifts were 0.32 V off, where 0.25 was allowed and predicting no change gives 0.44. That supports a large change's direction, and not its size. The other quantities are unchecked.", "limits": "There is no silicon channel, gate metal or fixed charge, and the layer was put at the interface by hand. The potentials have no explicit long-range electrostatics. PET-MAD's energies favour large dipoles more than r²SCAN's do, so it probably exaggerates differences between layers. The slab's free faces can set its gap. The melt's height is fixed by an assumed volume for each oxide, which the added thickness mostly repeats.", "note": "This is one small glass. Its step scatters from glass to glass by 0.6 to 1.2 V, depending on the layer, so only the mean of many is a prediction. A state's shares are as the DFT code divides it among the atoms, and another division would give other shares.", "zero_of_the_shifts": "The blank only adds HfO₂ to HfO₂, which should shift nothing, yet its vacuum step lies 0.26 ± 0.05 V from that of the stack with no layer, for an unknown cause. So the zero of these shifts is unsure by about that much, and those from the blank were mostly more negative than the measured ones. This layer's mean shift is negative from the blank and positive from the stack with no layer, so the calculation doesn't show which way it moves a threshold.", "threshold_shift_of_all_cells_V": {"mean": -0.248, "standard_error": 0.075, "cells": 127, "mean_from_the_stack_with_no_layer": 0.017}, "r2SCAN": {"vacuum_step_hafnia_less_silica_eV": -1.107, "slab_gap_eV": 3.264, "highest_filled_state_shares": {"Si": 0.03, "O": 0.95, "Hf": 0.0, "Mg": 0.02, "B": 0.0}, "lowest_empty_state_shares": {"Si": 0.0, "O": 0.44, "Hf": 0.55, "Mg": 0.0, "B": 0.0}, "threshold_shift_V": -0.81, "largest_force_left_eV_per_angstrom": 0.238, "dopants": {"B": {"effective_coordination_number": 2.99, "oxygen_bond_angstrom": 1.379, "share_of_its_oxygens_on_Si": 0.33, "share_of_its_oxygens_on_Hf": 0.83}, "Mg": {"effective_coordination_number": 4.31, "oxygen_bond_angstrom": 1.994, "share_of_its_oxygens_on_Si": 0.54, "share_of_its_oxygens_on_Hf": 0.58}}, "Si_O_Si_bridges": 41, "oxygens_on_one_Si": 14, "O_O_bonds": 0}, "structure_from_the_learned_potentials": {"cell_angstrom": [10.5, 10.5, 28.0], "elements": "Si Si O O Si O Si O O O O O Si O O O Si O O O O Si O O Si O O O O O Si O O O O O O Si O O Si O O O Si O O O O O O Si O Si O O O Si O Si Si O Si Si Si Si Si O Si O Si O O O O Hf O Hf O O Hf O O Hf Hf Hf O Hf Hf O Hf O O O O O O O O Hf Hf O O O Hf Hf O Hf O O O O O Hf O O Hf Hf O O O Hf O O O O O Hf O O O Hf Hf O O O O Hf Hf Hf O O O O O Mg O O Mg O Mg O O Mg Mg B B O O Mg O", "tags": "11101100101010010100111100111001100011101110011100100000011110100000011022212222111112112111122221212221221222112112221111211121112221221121212111111111111111111", "positions_angstrom": [[9.346, 6.412, 13.594], [9.73, 4.172, 11.69], [10.318, 5.519, 12.464], [8.092, 8.083, 7.78], [0.102, 2.536, 9.11], [9.592, 7.463, 10.064], [3.524, 4.917, 7.805], [3.116, 3.634, 6.861], [2.403, 6.701, 11.252], [4.098, 6.416, 5.313], [4.472, 3.226, 11.525], [0.769, 2.7, 5.884], [3.081, 2.342, 11.821], [2.774, 8.664, 6.283], [2.64, 6.227, 7.446], [7.585, 1.468, 9.787], [5.498, 5.743, 5.945], [10.354, 3.694, 10.267], [1.29, 6.825, 5.357], [4.812, 10.078, 5.877], [2.597, 9.132, 10.463], [4.796, 3.646, 10.009], [9.633, 3.111, 12.884], [3.0, 1.212, 10.62], [6.309, 0.128, 6.071], [5.06, 5.32, 7.452], [5.548, 5.378, 13.884], [1.979, 0.664, 17.891], [3.528, 4.388, 9.324], [6.863, 2.955, 7.515], [2.055, 2.389, 6.84], [5.21, 2.286, 9.213], [3.46, 1.627, 13.267], [10.346, 6.828, 7.698], [1.585, 2.335, 8.398], [8.13, 5.674, 8.792], [0.776, 0.988, 13.421], [8.503, 8.0, 11.144], [5.026, 10.096, 10.786], [6.619, 6.899, 5.889], [9.848, 1.548, 13.296], [10.096, 1.116, 9.796], [7.199, 7.024, 10.846], [3.594, 10.123, 8.312], [2.75, 7.057, 6.052], [8.133, 4.554, 11.327], [5.97, 4.752, 10.098], [8.308, 9.531, 10.632], [6.418, 1.572, 5.312], [9.166, 7.465, 5.457], [8.761, 0.919, 12.141], [3.431, 10.082, 6.706], [10.021, 4.987, 5.947], [7.791, 7.989, 6.172], [2.642, 0.963, 6.342], [6.151, 4.342, 5.338], [6.517, 0.387, 7.656], [4.085, 5.514, 14.551], [8.928, 7.734, 12.673], [3.562, 10.3, 9.977], [8.728, 0.597, 10.533], [9.66, 3.036, 7.867], [7.348, 5.519, 10.211], [9.029, 7.041, 8.619], [10.364, 6.546, 6.087], [6.956, 3.012, 5.881], [6.589, 1.735, 8.542], [8.534, 3.008, 5.485], [9.867, 3.431, 6.292], [4.87, 3.72, 19.041], [2.741, 8.136, 11.781], [7.341, 9.453, 5.619], [5.979, 7.34, 22.682], [8.372, 9.089, 20.675], [3.172, 0.34, 22.629], [4.65, 2.133, 14.837], [5.65, 2.09, 20.871], [9.788, 0.336, 21.16], [5.979, 0.341, 22.682], [3.122, 9.091, 20.672], [9.214, 7.211, 16.832], [7.372, 3.858, 18.865], [10.009, 3.641, 19.12], [0.784, 2.106, 18.658], [6.544, 5.695, 18.743], [7.123, 9.089, 22.259], [10.278, 7.547, 18.614], [6.164, 2.173, 18.525], [4.537, 7.34, 21.155], [8.913, 1.224, 14.585], [0.658, 9.281, 18.324], [10.015, 2.049, 17.06], [4.992, 7.342, 19.086], [5.65, 5.589, 20.87], [3.121, 2.091, 20.673], [0.73, 0.337, 22.685], [3.121, 5.593, 20.673], [6.267, 2.436, 13.823], [8.42, 3.841, 22.634], [5.796, 8.88, 15.001], [1.875, 5.587, 22.26], [5.979, 3.841, 22.684], [0.4, 9.089, 20.872], [4.398, 8.268, 12.22], [7.124, 5.589, 22.26], [1.875, 2.088, 22.26], [6.049, 9.703, 12.997], [7.124, 2.089, 22.26], [0.729, 3.838, 22.688], [3.17, 3.84, 22.628], [6.833, 0.005, 15.422], [1.835, 3.635, 17.719], [8.371, 2.091, 20.676], [3.882, 7.18, 17.336], [9.958, 6.951, 14.986], [3.171, 7.34, 22.631], [9.787, 7.338, 21.16], [4.538, 3.841, 21.156], [4.927, 0.306, 19.031], [7.993, 5.518, 16.968], [5.207, 8.964, 17.096], [8.926, 3.785, 17.492], [0.399, 5.588, 20.873], [4.705, 1.951, 16.999], [8.146, 5.399, 13.974], [5.343, 5.6, 17.193], [0.399, 2.088, 20.875], [3.763, 0.047, 17.318], [10.214, 0.364, 19.114], [7.382, 0.228, 18.235], [0.731, 7.338, 22.685], [1.876, 9.087, 22.259], [9.787, 3.838, 21.161], [7.535, 7.518, 18.389], [8.42, 7.34, 22.635], [8.42, 0.338, 22.633], [2.555, 8.734, 17.58], [6.436, 9.099, 18.839], [4.539, 0.341, 21.157], [8.522, 0.637, 16.506], [5.65, 9.091, 20.869], [7.463, 2.408, 16.885], [8.371, 5.592, 20.675], [4.368, 7.064, 15.351], [2.447, 5.808, 17.34], [6.857, 4.19, 13.062], [3.905, 0.085, 15.288], [1.891, 3.361, 11.896], [1.917, 5.246, 12.281], [0.075, 5.204, 17.068], [7.226, 0.734, 13.541], [9.752, 9.379, 16.83], [7.288, 7.774, 15.551], [3.819, 4.012, 17.407], [6.765, 5.873, 15.4], [1.375, 4.919, 17.375], [5.166, 9.347, 11.955], [2.672, 5.615, 13.942], [2.03, 8.795, 13.042], [2.332, 10.488, 13.759], [4.058, 4.003, 15.403]]}, "structure_after_r2SCAN": {"cell_angstrom": [10.5, 10.5, 28.0], "elements": "Si Si O O Si O Si O O O O O Si O O O Si O O O O Si O O Si O O O O O Si O O O O O O Si O O Si O O O Si O O O O O O Si O Si O O O Si O Si Si O Si Si Si Si Si O Si O Si O O O O Hf O Hf O O Hf O O Hf Hf Hf O Hf Hf O Hf O O O O O O O O Hf Hf O O O Hf Hf O Hf O O O O O Hf O O Hf Hf O O O Hf O O O O O Hf O O O Hf Hf O O O O Hf Hf Hf O O O O O Mg O O Mg O Mg O O Mg Mg B B O O Mg O", "tags": "11101100101010010100111100111001100011101110011100100000011110100000011022212222111112112111122221212221221222112112221111211121112221221121212111111111111111111", "positions_angstrom": [[9.27, 6.382, 13.464], [9.672, 4.093, 11.668], [10.266, 5.474, 12.363], [8.092, 8.083, 7.78], [0.098, 2.487, 9.08], [9.586, 7.453, 10.061], [3.524, 4.917, 7.805], [3.116, 3.634, 6.861], [2.705, 6.578, 11.325], [4.098, 6.416, 5.313], [4.438, 3.175, 11.484], [0.769, 2.7, 5.884], [3.077, 2.253, 11.775], [2.774, 8.664, 6.283], [2.64, 6.227, 7.446], [7.6, 1.484, 9.768], [5.498, 5.743, 5.945], [10.327, 3.579, 10.278], [1.29, 6.825, 5.357], [4.812, 10.078, 5.877], [2.606, 9.032, 10.473], [4.766, 3.628, 9.988], [9.578, 3.06, 12.893], [2.997, 1.121, 10.577], [6.309, 0.128, 6.071], [5.06, 5.32, 7.452], [5.417, 5.317, 13.568], [1.718, 0.488, 17.606], [3.502, 4.382, 9.316], [6.863, 2.955, 7.515], [2.055, 2.389, 6.84], [5.201, 2.274, 9.194], [3.514, 1.456, 13.15], [10.346, 6.828, 7.698], [1.585, 2.335, 8.398], [8.13, 5.674, 8.792], [0.788, 0.976, 13.371], [8.456, 8.004, 11.093], [5.032, 9.958, 10.652], [6.619, 6.899, 5.889], [9.843, 1.476, 13.217], [10.105, 1.008, 9.629], [7.17, 6.997, 10.816], [3.594, 10.123, 8.312], [2.75, 7.057, 6.052], [8.104, 4.475, 11.236], [5.935, 4.737, 10.092], [8.252, 9.505, 10.502], [6.418, 1.572, 5.312], [9.166, 7.465, 5.457], [8.857, 0.872, 11.989], [3.431, 10.082, 6.706], [10.021, 4.987, 5.947], [7.791, 7.989, 6.172], [2.642, 0.963, 6.342], [6.151, 4.342, 5.338], [6.517, 0.387, 7.656], [3.993, 5.299, 14.32], [8.909, 7.754, 12.605], [3.537, 10.214, 9.95], [8.751, 0.542, 10.407], [9.66, 3.036, 7.867], [7.321, 5.494, 10.178], [9.029, 7.041, 8.619], [10.364, 6.546, 6.087], [6.956, 3.012, 5.881], [6.589, 1.735, 8.542], [8.534, 3.008, 5.485], [9.867, 3.431, 6.292], [4.626, 3.58, 18.736], [2.718, 8.065, 11.815], [7.341, 9.453, 5.619], [5.71, 7.188, 22.375], [8.102, 8.936, 20.368], [2.902, 0.187, 22.322], [4.802, 1.867, 14.669], [5.381, 1.937, 20.564], [9.519, 0.183, 20.853], [5.709, 0.188, 22.375], [2.852, 8.938, 20.365], [8.988, 7.108, 16.643], [7.133, 3.714, 18.573], [9.775, 3.5, 18.817], [0.538, 1.954, 18.362], [6.286, 5.541, 18.455], [6.853, 8.936, 21.952], [10.056, 7.389, 18.391], [5.932, 2.027, 18.266], [4.268, 7.187, 20.848], [8.847, 1.001, 14.413], [0.441, 9.136, 18.09], [9.738, 1.896, 16.798], [4.723, 7.182, 18.789], [5.381, 5.436, 20.563], [2.852, 1.938, 20.366], [0.46, 0.184, 22.378], [2.852, 5.44, 20.366], [6.309, 2.359, 13.542], [8.15, 3.688, 22.327], [5.513, 8.813, 14.671], [1.605, 5.434, 21.953], [5.709, 3.688, 22.377], [0.13, 8.936, 20.565], [4.31, 8.481, 12.443], [6.855, 5.436, 21.953], [1.605, 1.935, 21.953], [6.241, 9.597, 12.733], [6.854, 1.936, 21.953], [0.46, 3.685, 22.381], [2.9, 3.687, 22.321], [6.46, 0.089, 15.136], [1.613, 3.431, 17.375], [8.102, 1.938, 20.369], [3.645, 7.015, 17.012], [9.86, 6.884, 14.866], [2.902, 7.187, 22.324], [9.517, 7.185, 20.853], [4.269, 3.688, 20.849], [4.651, 0.127, 18.76], [7.761, 5.412, 16.691], [4.983, 8.808, 16.822], [8.684, 3.664, 17.194], [0.13, 5.435, 20.566], [4.479, 1.752, 16.776], [8.024, 5.401, 13.763], [5.123, 5.465, 16.895], [0.129, 1.935, 20.568], [3.515, -0.14, 17.058], [9.964, 0.222, 18.826], [7.108, 0.087, 17.979], [0.461, 7.185, 22.378], [1.606, 8.934, 21.952], [9.518, 3.684, 20.854], [7.284, 7.37, 18.141], [8.151, 7.187, 22.328], [8.151, 0.186, 22.326], [2.319, 8.565, 17.304], [6.159, 8.937, 18.548], [4.269, 0.188, 20.85], [8.267, 0.491, 16.284], [5.38, 8.938, 20.562], [7.197, 2.273, 16.598], [8.102, 5.439, 20.368], [4.224, 6.916, 15.062], [2.246, 5.604, 17.017], [6.76, 4.127, 12.853], [3.775, -0.196, 15.045], [1.869, 3.248, 11.832], [1.87, 5.15, 12.179], [-0.141, 5.015, 16.784], [7.244, 0.661, 13.293], [9.493, 9.233, 16.632], [7.059, 7.792, 15.285], [3.603, 3.817, 17.063], [6.578, 5.882, 15.117], [1.162, 4.725, 17.048], [5.205, 9.343, 11.865], [2.498, 5.317, 13.921], [1.817, 8.641, 12.98], [2.258, 10.35, 13.643], [4.152, 3.77, 15.12]]}, "run_times": ["melt and quench of 2 cells with the learned potential PET-MAD, 64 runs (161 atoms): 2,740 to 5,607 s each on 4 vCPUs (AMD EPYC, Intel Xeon).", "r²SCAN relaxation, 128 runs (161 atoms): 110 to 922 s each on 16 vCPUs (AMD EPYC, Intel Xeon).", "HSE06 single point, 4 runs (161 atoms): 529 to 701 s each on 16 vCPUs (AMD EPYC, Intel Xeon)."]}